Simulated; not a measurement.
{"formula": "K3Si(NO3)F6", "space_group": "P6_3/mmc", "property": "band gap", "method": {"name": "HSE06, without phonons or spin–orbit coupling, but for the values that name the coupling", "program": "dft"}, "notes": ["The nitrate ion also absorbs light near 4.1 eV, by an excitation within the ion, which a band gap leaves out (in water at 303 nm: Holliman et al., 2017, Sci. Rep. 7, 11105)."], "structure": {"cell": {"a": 5.588, "c": 14.282}, "sites": [["K", "2b", 0, 0, 0.25], ["K", "4f", "1/3", "2/3", 0.5902], ["Si", "2a", 0, 0, 0], ["N", "2c", "1/3", "2/3", 0.25], ["O", "6h", 0.4629, 0.9258, 0.25], ["F", "12k", 0.1431, 0.2862, 0.0684]], "relaxed_in": "r²SCAN", "starting_structure": "a calculated one from the Materials Project"}, "values": {"band_gap_eV": 5.58, "gap_type": "direct", "valence_top_at": "Γ", "conduction_bottom_at": "Γ", "least_direct_gap_eV": 5.58, "band_gap_with_spin_orbit_eV": 5.58}, "ground_state": {"method": "r²SCAN", "program": "dft", "energy_above_hull_meV_per_atom": 0, "band_gap_eV": 4.07, "magnetic_order": "none"}, "notes_on_the_results": {"notes": ["Spin–orbit coupling doesn't change the gap in r²SCAN on this structure, and so is taken not to change HSE06's."], "on_the_method": {"known_error": "In our tests on crystals other than halides to which it gave 4 to 6 eV, HSE06 missed 14 measured band gaps by 0.4 eV on average, nearly always too narrow, and 28 edges of absorption by as much, either way."}}, "run_times": {"this_property": ["HSE06 single point with band energies (28 atoms, 32 k-points, bands at 2 k-points): 44 s on 16 vCPUs (AMD EPYC).", "r²SCAN+SOC single point with band energies (28 atoms, 32 k-points, with a search for the band edges over many further k-points): 19 s on 16 vCPUs (AMD EPYC).", "Together these used 17 vCPU-minutes.", "Of these, the runs added for a study of the band edges with spin–orbit coupling (methods run: r²SCAN+SOC) used 5.1 vCPU-minutes.", "A calculation may also rest on runs that weren't added for it."]}}